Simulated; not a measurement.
{"formula": "HfTi3O8", "space_group": "P-1", "property": "point defect", "of": {"defect": "interstitial Hf"}, "method": {"name": "r²SCAN supercell at one k-point, searched from several starting structures in PBEsol, corrected for its size, and set against HSE06's band edges", "program": "VASP 6.6.1, with our DFT code for the band edges and the permittivity, and pydefect 0.10.1 for the correction", "known_error": "This sort of defect wasn't checked systematically, but donors' levels deeper than 0.1 eV were 0.4 eV from measured ones on average, and anion vacancies' 0.6 eV; formation energies were 0.5 eV off for Schottky and Frenkel pairs, nearly all in halides, and a like calculation of neutral oxygen vacancies was 0.8 eV off."}, "notes": ["Charges from +4 to +2 were calculated, in a supercell of 96 atoms whose images lie 10.3 Å apart. There, at one mean-value k-point, away from Γ, VASP relaxed six defect structures with PBEsol, and then, with r²SCAN, the best at each charge that the defect held. A relaxation stops, often at its first step in the second functional, once it is predicted to gain under 4 meV more in the first or 8 meV in the second, and that gain is counted. One that runs out of steps may have up to 50 meV left. The size correction (after Kumagai and Oba) uses a static permittivity of 20 to 37 by axis.", "Where Hf has a partly filled d or f shell, its levels are less sure, since r²SCAN misplaces such a shell.", "Each charge's spin was chosen in PBEsol, at a k-point that splits degenerate levels, so a higher one may be the true one. Only its likeliest places were calculated, so a lower one may have been missed. Only the nearest neighbours are listed, so longer bonds may be left out. In such a compound of Ti, HSE06's gap may be too wide as well as too narrow, and the levels' depths err with it. The edges' error also passes into the formation energies of charged states, and of those with a shallow or localised carrier.", "The remaining notes are on the crystal's structure and ground state.", "The gap in r²SCAN is typically 20 to 30% too narrow, by our tests."], "caution": "Some of these results are doubtful; see the notes after them.", "values": {"host_band_gap_eV": 4.06, "stable_charges": [4, 3, 2, 1], "further_charges_may_be_stable": true, "transition_levels": [{"charges": "+4/+3", "above_valence_band_eV": 2.92, "below_conduction_band_eV": 1.13}, {"charges": "+3/+2", "above_valence_band_eV": 3.38, "below_conduction_band_eV": 0.68}, {"charges": "+2/+1", "above_valence_band_eV": null, "below_conduction_band_eV": null}], "formation_energy_with_fermi_level_at_valence_band_top_eV": {"+4": -8.96, "+3": -6.04, "+2": -2.66, "+1": null}, "formation_energy_with_fermi_level_in_mid_gap_eV": -0.84, "growth_for_these_energies": {"favours_the_defect": "most", "chemical_potentials_from_elements_at_0_K_eV": {"Hf": -3.4}, "in_equilibrium_with": ["the phases into which the crystal would decompose, in its place", "solid HfO₂ from the Materials Project", "solid Ti₅O₉"]}, "opposite_growth": {"chemical_potentials_from_elements_at_0_K_eV": {"Hf": -9.21}, "in_equilibrium_with": ["the phases into which the crystal would decompose, in its place", "O₂ gas at 1000 K and 1 bar", "solid TiO₂ from the Materials Project"], "adds_to_formation_energy_eV": 5.8}, "unpaired_electrons": {"+4": 0, "+3": 1, "+2": 0}, "capture_of_a_carrier": {"charge_before": 3, "captures": "hole", "zero_phonon_line_eV": 2.93, "relaxation_energy_eV": 0.98, "mean_phonon_energy_meV": 68, "huang_rhys_factor": 14.5, "classical_barrier_to_nonradiative_capture_eV": 0.96, "emission_peak_if_radiative_eV": 1.94, "emission_width_at_300_K_eV": 0.65}}, "structure": {"cell": {"a": 4.891, "b": 5.16, "c": 9.853, "alpha": 91.16, "beta": 90.99, "gamma": 99.23}, "sites": [["Hf", "2i", 0.2148, 0.2923, 0.228], ["Ti", "2i", 0.2172, 0.2761, 0.7245], ["Ti", "2i", 0.2349, 0.7904, 0.5234], ["Ti", "2i", 0.2372, 0.7901, 0.0265], ["O", "2i", 0.0377, 0.0412, 0.3764], ["O", "2i", 0.0461, 0.0427, 0.8702], ["O", "2i", 0.0598, 0.5562, 0.3781], ["O", "2i", 0.0687, 0.5327, 0.881], ["O", "2i", 0.4231, 0.6312, 0.6524], ["O", "2i", 0.4411, 0.1368, 0.5934], ["O", "2i", 0.4409, 0.6567, 0.1605], ["O", "2i", 0.4441, 0.1448, 0.0863]], "relaxed_in": "r²SCAN", "starting_structure": "an ordered model of a disordered alloy, made by putting other elements into a structure from the Materials Project or the Crystallography Open Database and relaxing it with the learned potential PET-OMat"}, "ground_state": {"method": "r²SCAN", "program": "our DFT code", "energy_above_hull_meV_per_atom": 50, "magnetic_order": "none"}, "notes_on_the_results": {"notes": ["Aligned by the mean electrostatic potential, HSE06's valence-band top lies 0.63 eV below r²SCAN's, and its conduction-band bottom 0.57 eV above r²SCAN's, whose gap is 2.85 eV with the supercell's settings. These values leave out spin–orbit coupling, which hardly changes the ground state's gap. Unless it is said below, a deep level stays put while those edges move, so its depth changes by that edge's shift.", "The level (+2/+1) isn't settled: at a charge of +1, its electron might trap itself in so polar a crystal, and no distortion that would trap it was calculated. It isn't known whether the defect can turn negative.", "At a charge of +4, it has 7 O at 1.99 to 2.34 Å, and one Ti atom has moved 0.8 Å away from it. At a charge of +3, with one unpaired electron and 68% of the atoms' spin on one Ti, it has 7 O at 1.99 to 2.42 Å. At a charge of +2, it has 7 O at 2.02 to 2.40 Å.", "These energies put the crystal 50 meV per atom above its competing phases of other formulas, so it is taken as level with them, which narrows the chemical potentials' range or fixes them. From its element at 0 K, whatever else that would form, it costs 3.40 eV less.", "At a charge of +3 the defect can capture a hole from the valence-band top, which frees 2.93 eV. The atoms then move, by 3.7 amu^½ Å in mass-weighted distance, and give 0.98 eV to phonons, so the emission peaks at 1.94 eV. Of that relaxation, 0.33 eV is the correction for the cell's size, mostly for the ions' polarisation beyond it. The motion and its forces are only those within the cell. By the forces that set off that motion, the phonons' mean energy is 68 meV, and so the Huang–Rhys factor is 15. That makes the band 0.61 eV wide at half its height in the cold, and 0.65 eV at 300 K. The two states' parabolas cross 0.96 eV up, which is the classical barrier to capture without light. Any error in HSE06's gap passes into these energies. Stiff modes rule the phonons' mean energy, so the Huang–Rhys factor is a lower bound. In our tests in GaN, this method's emission peaks were 0.15 to 0.9 eV too low.", "These further numbers aren't settled. With a calculated band mass of 8.8 free-electron masses, a hydrogen-like model would bind the electron at a charge of +1 by roughly 0.61 eV, though it doesn't hold for so tight an orbit.", "Whether a charge more negative than +1 is stable isn't known, since that turns on an energy that this method can't give.", "These numbers aren't settled, and are only for information. With the Fermi level at the valence-band top, the formation energy came out at 1.23 eV or less at a charge of +1 and 5.20 eV or less at 0. A bound isn't a run's energy, but that of the next charge with a weakly bound carrier added.", "O₂ is taken as no richer than at 1000 K and 1 bar, and all else is at 0 K. With the Fermi level less than 2.24 eV above the valence-band top its energy is below zero, so it would form until it had pushed the Fermi level back. No growth is in equilibrium with so unstable a crystal. Its own atoms' chemical potentials are on average 0.05 eV higher than those that are used, and one element's may be several times that, which would shift the formation energies, but not the levels."]}, "run_times": {"this_property": ["Our DFT code, r²SCAN single point (24 atoms, 40 k-points): 13 s on 4 vCPUs (AMD EPYC).", "Our DFT code, HSE06 single point with band energies (24 atoms, 50 k-points, bands at 5 k-points): 3.5 min on 16 vCPUs (AMD EPYC).", "Our DFT code, r²SCAN single point with band energies (24 atoms, 96 k-points, bands at 4 k-points): 9 s on 16 vCPUs (AMD EPYC).", "Our DFT code, r²SCAN DFPT Γ-point phonons, permittivity and Born charges with their ground state (24 atoms, 64 k-points, 64-point k-mesh for the density and further k-points of its own for the field's response): 1.7 min on 16 vCPUs (AMD EPYC).", "pydefect, finite-size charge corrections, 11 runs: 2 to 3 s each on 4 vCPUs (Intel Xeon), summing to 26 s.", "Its runs, timed or not, include those on the perfect crystal, and any on an element, but not those behind its hull of competing phases."]}}